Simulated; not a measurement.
{"formula": "Ca3Ga3TaSi2O14", "space_group": "P321", "property": "elastic stiffness", "method": {"name": "r²SCAN, from the stresses under strains of about 1% with the atoms relaxed, at 0 K", "program": "dft", "known_error": "In our tests of r²SCAN on semiconductors and insulators without moments, the bulk modulus was typically 6% from the measured one (167 crystals), and the shear modulus 4%, mostly too high (57)."}, "notes": ["The constants are the independent ones, in Voigt's notation, with x along a and y in the plane of a and b.", "The first three moduli are a polycrystal's, as Hill's means of Reuss's and Voigt's bounds, and they give the sound speeds and the Debye temperature. The hydrostatic bulk modulus is a single crystal's, in the limit of zero pressure. The minimum conductivity is Cahill's estimate of what vibrations alone would carry in the same solid fully disordered, at high temperature, and isn't the crystal's.", "An elastically stable crystal can still have unstable vibrations.", "The values leave out spin–orbit coupling.", "The remaining notes are on the crystal's structure and ground state.", "In a wide-gap oxide of Ti, V, Nb, Ta, Mo or W, the gap in r²SCAN is typically 0 to 15% below the measured edge of absorption, by our tests."], "structure": {"cell": {"a": 8.105, "c": 4.978}, "sites": [["Ca", "3e", 0.4235, 0, 0], ["Ga", "3f", 0.7448, 0, 0.5], ["Ta", "1a", 0, 0, 0], ["Si", "2d", "1/3", "2/3", 0.5511], ["O", "2d", "1/3", "2/3", 0.2304], ["O", "6g", 0.0846, 0.2252, 0.2361], ["O", "6g", 0.1554, 0.679, 0.6903]], "relaxed_in": "r²SCAN", "starting_structure": "a measured one from the Crystallography Open Database"}, "values": {"bulk_modulus_GPa": 113, "shear_modulus_GPa": 41.0, "young_modulus_GPa": 110, "poisson_ratio": 0.34, "elastically_stable": true, "elastic_constants_GPa": {"C11": 160, "C12": 77.6, "C13": 80.4, "C33": 230, "C44": 33.0, "C14": -0.6}, "density_g_per_cm3": 4.63, "hydrostatic_bulk_modulus_GPa": 111, "bulk_modulus_bounds_GPa": [111, 114], "shear_modulus_bounds_GPa": [39.8, 42.3], "universal_anisotropy_index": 0.34, "bulk_over_shear_modulus": 2.74, "young_moduli_along_x_y_z_GPa": [114, 114, 175], "linear_compressibilities_along_x_y_z_per_TPa": [3.58, 3.58, 1.85], "longitudinal_sound_speed_km_per_s": 6.01, "transverse_sound_speed_km_per_s": 2.98, "mean_sound_speed_km_per_s": 3.34, "debye_temperature_K": 431, "minimum_lattice_thermal_conductivity_W_per_m_K": 1.2}, "measured": ["Measured: C11 159.8 GPa (4.2 K, ultrasonic pulse-echo).", "Measured: C11 156.3 GPa (impedance and pulse-echo).", "Measured: C12 74.6 GPa (296 K, at constant electric field).", "Measured: C12 75.2 GPa (impedance and pulse-echo).", "Measured: C13 85.5 GPa (impedance and pulse-echo).", "Measured: C33 218.3 GPa (4.2 K, ultrasonic pulse-echo).", "Measured: C33 227.3 GPa (296 K, at constant electric field).", "Measured: C44 41.7 GPa (296 K, at constant electric field).", "Measured: C44 41.5 GPa (impedance and pulse-echo).", "Measured: C44 39.02 GPa (4.2 K, ultrasonic pulse-echo).", "Measured: density 4.63 g/cm³ (langasite type, single crystal, 298 K)."], "ground_state": {"method": "r²SCAN", "program": "dft", "energy_above_hull_meV_per_atom": 4, "magnetic_order": "none"}, "run_times": {"this_property": ["r²SCAN relaxation in a fixed cell for the elastic constants, 5 runs (23 atoms, 72 k-points): from 21 s (1 step) to 96 s (6 steps) on 4 vCPUs, summing to 5.5 min."]}}